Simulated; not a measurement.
{"material": "amorphous SiO₂/largely crystalline HfO₂ with an oxide layer of 75% Nb and 25% B", "family": "dipole layers between amorphous silica and largely crystalline hafnia", "design": {"dopant": "Nb", "codopant": "B", "share": 25}, "added_cations_1e14_per_cm2": {"B": 1.81, "Nb": 5.44}, "method": "Learned potentials made this structure. NEP89 quenched the two films, and PET-MAD relaxed them, and then, with every mass set to 25 u, melted the middle of the stack at 5000 K, held it at 3200 K for 4.5 ps, cooled it to 1400 K in 9 ps and then to 100 K, and relaxed it. r²SCAN at 500 eV (PAW, Γ point, dipole correction) then relaxed it for up to 12 steps, towards 0.12 eV/Å. Atoms tagged 0 stayed where the potentials put them, and those tagged 2 moved as one body. The undoped stacks' and crystalline oxides' values were calculated beforehand in the DFT code, with the same PAW files. A threshold shift is the vacuum step of a blank, which is the same stack with a layer of HfO₂, less this stack's.", "check_against_measurements": "This method missed its check: for six elements, differences between mean shifts were 0.32 V off, where 0.25 was allowed and predicting no change gives 0.44. That supports a large change's direction, and not its size. The other quantities are unchecked. No measured shift was compared for B. No measured shift was compared for Nb.", "limits": "There is no silicon channel, gate metal or fixed charge, and the layer was put at the interface by hand. The potentials have no explicit long-range electrostatics. PET-MAD's energies favour large dipoles more than r²SCAN's do, so it probably exaggerates differences between layers. The slab's free faces can set its gap. The melt's height is fixed by an assumed volume for each oxide, which the added thickness mostly repeats.", "note": "This is one small glass. Its step scatters from glass to glass by 0.6 to 1.2 V, depending on the layer, so only the mean of many is a prediction. A state's shares are as the DFT code divides it among the atoms, and another division would give other shares.", "zero_of_the_shifts": "The blank only adds HfO₂ to HfO₂, which should shift nothing, yet its vacuum step lies 0.26 ± 0.05 V from that of the stack with no layer, for an unknown cause. So the zero of these shifts is unsure by about that much, and those from the blank were mostly more negative than the measured ones. This layer's mean shift is negative from the blank and positive from the stack with no layer, so the calculation doesn't show which way it moves a threshold.", "threshold_shift_of_all_cells_V": {"mean": -0.247, "standard_error": 0.063, "cells": 122, "mean_from_the_stack_with_no_layer": 0.011}, "r2SCAN": {"vacuum_step_hafnia_less_silica_eV": -1.478, "slab_gap_eV": 2.866, "highest_filled_state_shares": {"Si": 0.0, "O": 0.94, "Hf": 0.05, "Nb": 0.0, "B": 0.0}, "lowest_empty_state_shares": {"Si": 0.0, "O": 0.31, "Hf": 0.05, "Nb": 0.64, "B": 0.0}, "threshold_shift_V": 0.318, "largest_force_left_eV_per_angstrom": 0.091, "dopants": {"B": {"effective_coordination_number": 2.99, "oxygen_bond_angstrom": 1.362, "share_of_its_oxygens_on_Si": 0.33, "share_of_its_oxygens_on_Hf": 0.33}, "Nb": {"effective_coordination_number": 4.65, "oxygen_bond_angstrom": 1.93, "share_of_its_oxygens_on_Si": 0.15, "share_of_its_oxygens_on_Hf": 0.65}}, "Si_O_Si_bridges": 43, "oxygens_on_one_Si": 10, "O_O_bonds": 0}, "structure_from_the_learned_potentials": {"cell_angstrom": [10.5, 10.5, 30.0], "elements": "Si Si O O Si O Si O Si Si O O O O O O Si O O Si O O Si O O O O O Si O O O O Si O O Si Si O O Si O Si Si O O Si Si O O O O O O Si O O O O O O O Si O O Si O Si Si O O Si O O O O O O Hf O Hf O O O Hf O O O O O O O Hf O O Hf O O O Hf O Hf Hf Hf Hf O Hf O Hf Hf O Hf O O O O O Hf O O Hf Hf O O Hf Hf O O O O O O O O O Hf Hf O O O Hf O Hf Hf O O Nb Nb O O O O O O Nb O O O B O Nb O O O O Nb O O Nb B", "tags": "01010000111000011101111001001111111001100001110001010110001110011110111022211112211121111122122211112122122121122121211221212111121112221121111211111111111111111111111111", "positions_angstrom": [[4.026, 0.804, 6.28], [7.784, 1.906, 12.299], [7.85, 9.579, 5.434], [7.722, 6.702, 10.069], [6.425, 9.243, 6.192], [7.815, 1.216, 8.648], [9.622, 6.257, 6.109], [5.628, 2.714, 8.927], [4.35, 8.373, 11.704], [2.735, 2.603, 10.986], [8.236, 3.15, 16.262], [0.784, 2.546, 5.589], [5.471, 4.987, 5.64], [0.204, 5.222, 5.409], [9.85, 6.064, 7.728], [5.86, 8.402, 11.12], [7.193, 2.579, 9.334], [1.605, 9.879, 9.493], [6.724, 6.075, 7.701], [7.077, 5.518, 9.164], [10.378, 4.59, 9.988], [3.593, 3.836, 10.392], [0.509, 4.431, 11.5], [9.876, 7.841, 5.762], [8.093, 5.905, 5.6], [5.142, 9.731, 15.923], [2.8, 4.302, 5.528], [1.184, 4.244, 7.602], [7.441, 8.106, 10.878], [7.208, 2.501, 10.939], [1.605, 6.321, 9.222], [2.432, 1.766, 9.648], [7.961, 2.973, 13.505], [4.699, 4.027, 9.236], [5.656, 5.169, 9.855], [3.598, 0.368, 7.813], [8.024, 10.09, 8.557], [2.043, 6.76, 10.744], [8.078, 9.358, 10.016], [4.524, 2.376, 6.124], [1.084, 0.961, 5.892], [5.212, 10.276, 5.808], [9.383, 9.387, 6.004], [8.633, 8.426, 13.813], [10.042, 4.448, 12.774], [3.413, 9.65, 11.293], [1.238, 4.073, 5.99], [2.177, 0.593, 8.602], [4.113, 4.438, 7.781], [3.519, 1.901, 12.215], [6.049, 7.687, 5.793], [3.615, 7.087, 10.988], [2.629, 0.649, 5.412], [1.009, 0.042, 12.071], [10.238, 0.534, 12.931], [6.734, 9.429, 7.794], [9.28, 9.691, 7.609], [1.032, 0.646, 7.48], [7.845, 4.054, 8.962], [1.302, 3.029, 11.567], [1.223, 8.076, 11.238], [10.432, 10.447, 5.311], [4.257, 4.004, 6.223], [9.23, 1.282, 11.914], [7.533, 1.954, 20.511], [1.802, 9.569, 11.058], [9.427, 9.833, 13.633], [0.467, 5.274, 8.622], [3.556, 1.626, 13.814], [8.164, 7.977, 12.324], [9.743, 7.456, 14.507], [6.55, 6.152, 6.107], [5.493, 9.786, 23.877], [7.959, 8.367, 22.535], [2.944, 9.91, 23.991], [2.764, 2.736, 14.705], [0.441, 5.257, 18.361], [0.055, 1.252, 21.908], [9.836, 3.78, 17.603], [10.466, 9.938, 24.034], [9.795, 1.364, 23.681], [4.385, 2.53, 19.987], [0.253, 8.242, 22.045], [6.845, 5.716, 16.413], [9.562, 4.701, 23.548], [8.406, 5.249, 18.08], [5.08, 1.583, 14.347], [1.277, 6.435, 20.288], [6.413, 1.917, 18.025], [0.113, 4.918, 21.864], [3.055, 6.568, 23.918], [7.983, 4.515, 22.364], [9.464, 1.681, 20.129], [0.559, 3.026, 23.827], [8.428, 6.393, 24.008], [6.715, 9.972, 22.308], [0.167, 1.636, 14.095], [3.943, 6.497, 19.778], [5.382, 5.001, 21.84], [1.452, 0.902, 16.038], [5.523, 1.311, 22.072], [2.583, 1.283, 19.302], [4.198, 8.25, 23.429], [1.888, 3.022, 22.302], [2.875, 3.695, 16.502], [2.711, 8.277, 22.015], [1.6, 9.973, 22.384], [7.99, 7.504, 17.373], [4.25, 1.064, 23.682], [4.499, 4.612, 20.001], [0.769, 2.915, 16.438], [9.62, 8.042, 23.586], [0.368, 6.453, 23.89], [2.328, 9.565, 16.33], [2.788, 4.815, 22.074], [1.542, 2.638, 20.29], [5.776, 1.754, 24.689], [2.189, 6.308, 18.458], [5.306, 8.298, 21.684], [8.646, 2.973, 24.39], [6.924, 6.342, 22.491], [9.78, 5.723, 20.035], [8.034, 0.883, 22.96], [4.94, 3.767, 16.272], [4.318, 4.951, 23.583], [0.685, 9.17, 18.894], [7.806, 6.741, 20.544], [1.653, 10.17, 20.364], [2.616, 8.343, 18.788], [3.474, 3.028, 23.752], [9.532, 3.685, 19.726], [6.666, 9.974, 20.261], [7.343, 8.423, 14.834], [5.547, 6.78, 23.865], [2.728, 1.159, 22.16], [1.682, 6.477, 22.32], [4.42, 8.497, 19.77], [9.902, 0.262, 16.151], [6.006, 4.306, 24.369], [0.694, 7.665, 17.186], [9.654, 3.443, 14.397], [4.311, 8.442, 13.327], [7.951, 8.526, 19.262], [6.835, 2.82, 23.45], [7.535, 9.866, 17.55], [2.146, 5.589, 16.374], [6.153, 8.285, 16.376], [3.469, 8.801, 15.066], [10.043, 5.041, 15.656], [7.169, 0.912, 15.214], [2.951, 1.837, 17.34], [9.359, 10.133, 19.657], [4.568, 7.364, 15.949], [9.78, 7.709, 19.302], [8.275, 0.84, 16.741], [5.818, 8.152, 18.43], [1.063, 0.484, 18.098], [4.302, 0.068, 19.521], [6.315, 1.074, 14.156], [2.033, 7.549, 14.622], [0.63, 6.737, 15.608], [6.759, 0.781, 12.886], [2.818, 0.257, 14.319], [3.143, 4.459, 18.466], [9.233, 1.844, 18.136], [6.509, 3.88, 17.118], [6.039, 4.454, 18.826], [1.598, 5.592, 11.749], [5.893, 1.347, 19.751], [7.816, 6.173, 17.276]]}, "structure_after_r2SCAN": {"cell_angstrom": [10.5, 10.5, 30.0], "elements": "Si Si O O Si O Si O Si Si O O O O O O Si O O Si O O Si O O O O O Si O O O O Si O O Si Si O O Si O Si Si O O Si Si O O O O O O Si O O O O O O O Si O O Si O Si Si O O Si O O O O O O Hf O Hf O O O Hf O O O O O O O Hf O O Hf O O O Hf O Hf Hf Hf Hf O Hf O Hf Hf O Hf O O O O O Hf O O Hf Hf O O Hf Hf O O O O O O O O O Hf Hf O O O Hf O Hf Hf O O Nb Nb O O O O O O Nb O O O B O Nb O O O O Nb O O Nb B", "tags": "01010000111000011101111001001111111001100001110001010110001110011110111022211112211121111122122211112122122121122121211221212111121112221121111211111111111111111111111111", "positions_angstrom": [[4.026, 0.804, 6.28], [7.837, 1.748, 12.181], [7.85, 9.579, 5.434], [7.844, 6.642, 9.975], [6.425, 9.243, 6.192], [7.815, 1.216, 8.648], [9.622, 6.257, 6.109], [5.628, 2.714, 8.927], [4.442, 8.24, 11.582], [2.778, 2.563, 10.959], [8.336, 2.849, 16.087], [0.784, 2.546, 5.589], [5.471, 4.987, 5.64], [0.204, 5.222, 5.409], [9.85, 6.064, 7.728], [5.926, 8.271, 10.963], [7.196, 2.573, 9.306], [1.685, 9.812, 9.435], [6.724, 6.075, 7.701], [7.116, 5.48, 9.126], [10.406, 4.533, 9.968], [3.618, 3.818, 10.389], [0.527, 4.36, 11.473], [9.876, 7.841, 5.762], [8.093, 5.905, 5.6], [5.211, 9.463, 15.838], [2.8, 4.302, 5.528], [1.184, 4.244, 7.602], [7.517, 8.023, 10.782], [7.247, 2.481, 10.906], [1.613, 6.292, 9.221], [2.384, 1.78, 9.623], [7.987, 2.75, 13.436], [4.717, 4.033, 9.228], [5.705, 5.149, 9.851], [3.598, 0.368, 7.813], [8.024, 10.09, 8.557], [2.071, 6.683, 10.738], [8.124, 9.33, 9.997], [4.524, 2.376, 6.124], [1.084, 0.961, 5.892], [5.212, 10.276, 5.808], [9.383, 9.387, 6.004], [8.747, 8.227, 13.677], [10.013, 4.318, 12.704], [3.513, 9.527, 11.202], [1.238, 4.073, 5.99], [2.177, 0.593, 8.602], [4.113, 4.438, 7.781], [3.6, 1.739, 12.076], [6.049, 7.687, 5.793], [3.654, 6.958, 10.935], [2.629, 0.649, 5.412], [1.118, -0.002, 11.957], [10.296, 0.376, 12.781], [6.734, 9.429, 7.794], [9.28, 9.691, 7.609], [1.032, 0.646, 7.48], [7.869, 4.021, 8.907], [1.377, 2.995, 11.603], [1.296, 8.02, 11.228], [10.432, 10.447, 5.311], [4.257, 4.004, 6.223], [9.295, 1.156, 11.778], [7.669, 1.571, 20.286], [1.902, 9.487, 10.986], [9.534, 9.628, 13.442], [0.467, 5.274, 8.622], [3.635, 1.351, 13.649], [8.22, 7.797, 12.216], [9.858, 7.245, 14.343], [6.55, 6.152, 6.107], [5.592, 9.439, 23.667], [8.057, 8.019, 22.324], [3.042, 9.562, 23.78], [2.844, 2.455, 14.537], [0.557, 4.926, 18.188], [0.16, 0.906, 21.704], [9.929, 3.472, 17.439], [10.565, 9.59, 23.823], [9.894, 1.016, 23.47], [4.509, 2.189, 19.768], [0.346, 7.891, 21.838], [7.003, 5.372, 16.186], [9.66, 4.353, 23.338], [8.529, 4.961, 17.907], [5.153, 1.256, 14.182], [1.379, 6.126, 20.092], [6.536, 1.599, 17.812], [0.22, 4.574, 21.66], [3.153, 6.22, 23.708], [8.082, 4.168, 22.154], [9.617, 1.336, 19.895], [0.657, 2.679, 23.617], [8.526, 6.045, 23.798], [6.813, 9.624, 22.097], [0.207, 1.423, 13.989], [4.046, 6.154, 19.589], [5.488, 4.635, 21.626], [1.525, 0.617, 15.852], [5.621, 0.963, 21.862], [2.708, 0.935, 19.101], [4.297, 7.902, 23.219], [1.986, 2.675, 22.091], [2.955, 3.395, 16.322], [2.809, 7.929, 21.804], [1.698, 9.625, 22.174], [8.073, 7.193, 17.181], [4.348, 0.716, 23.471], [4.611, 4.27, 19.787], [0.865, 2.642, 16.266], [9.719, 7.694, 23.375], [0.466, 6.105, 23.679], [2.402, 9.294, 16.158], [2.887, 4.467, 21.864], [1.644, 2.282, 20.078], [5.874, 1.406, 24.479], [2.29, 5.973, 18.272], [5.407, 7.954, 21.477], [8.744, 2.625, 24.179], [7.023, 5.994, 22.281], [9.88, 5.399, 19.835], [8.132, 0.535, 22.749], [5.03, 3.463, 16.038], [4.416, 4.603, 23.373], [0.794, 8.84, 18.662], [7.92, 6.398, 20.348], [1.776, 9.808, 20.154], [2.734, 8.003, 18.56], [3.573, 2.68, 23.542], [9.632, 3.348, 19.536], [6.773, 9.624, 20.054], [7.467, 8.219, 14.706], [5.645, 6.432, 23.655], [2.827, 0.811, 21.95], [1.78, 6.129, 22.11], [4.515, 8.147, 19.571], [9.992, -0.092, 15.986], [6.105, 3.958, 24.159], [0.787, 7.365, 16.984], [9.697, 3.219, 14.281], [4.466, 8.282, 13.202], [8.069, 8.188, 19.069], [6.934, 2.472, 23.24], [7.611, 9.559, 17.381], [2.244, 5.291, 16.178], [6.255, 8.006, 16.215], [3.582, 8.538, 14.919], [10.119, 4.795, 15.525], [7.254, 0.6, 15.029], [3.037, 1.53, 17.149], [9.471, 9.794, 19.437], [4.698, 7.071, 15.735], [9.89, 7.374, 19.087], [8.363, 0.513, 16.551], [5.916, 7.798, 18.246], [1.155, 0.184, 17.923], [4.426, -0.277, 19.285], [6.4, 0.788, 13.975], [2.161, 7.29, 14.446], [0.742, 6.461, 15.403], [6.851, 0.556, 12.694], [2.886, -0.018, 14.139], [3.238, 4.129, 18.278], [9.337, 1.521, 17.922], [6.591, 3.568, 16.887], [6.136, 4.155, 18.598], [1.58, 5.546, 11.757], [6.018, 0.995, 19.528], [7.943, 5.856, 17.074]]}, "run_times": ["melt and quench of 2 cells with the learned potential PET-MAD, 64 runs (170 atoms): 2,084 to 5,626 s each on 4 vCPUs (AMD EPYC, Intel Xeon).", "r²SCAN relaxation, 126 runs (170 atoms): 123 to 1,141 s each on 16 vCPUs (AMD EPYC, Intel Xeon).", "HSE06 single point, 4 runs (170 atoms): 560 to 1,243 s each on 16 vCPUs (Intel Xeon)."]}